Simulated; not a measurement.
{"formula": "Ru2ZrAl", "space_group": "P4/mmm", "property": "Mössbauer parameters", "of": {"nucleus": "99Ru"}, "method": {"name": "r²SCAN", "program": "dft", "known_error": "In our tests its isomer shifts missed 11 measured ones by 0.06 mm/s on average, of a range of 1.9."}, "notes": ["The parameters are for atoms at rest. Velocities are for the γ ray of 89.4 keV. The coupling is eQVzz, for the excited level's tabulated quadrupole moment Q of +231 mb (Stone, IAEA, INDC(NDS)-0833, 2021).", "The isomer shift is against Ru metal, from the density at the nucleus by a straight line that is fitted to the measured shifts of 11 sites. Four of those are complex ions, which we calculated in salts of our own choice. We haven't compared this nucleus's calculated couplings with measured ones."], "values": {"sites": {"Ru": {"isomer_shift_mm_per_s": -0.29, "quadrupole_coupling_mm_per_s": -0.53, "Vzz_1e21_V_per_m2": -6.78, "asymmetry": 0.22, "Vzz_axis": "at right angles to c"}}}, "structure": {"cell": {"a": 4.378, "c": 3.189}, "sites": [["Ru", "2e", 0, 0.5, 0.5], ["Zr", "1a", 0, 0, 0], ["Al", "1c", 0.5, 0.5, 0]], "relaxed_in": "r²SCAN", "starting_structure": "a calculated one from the Open Quantum Materials Database"}, "ground_state": {"method": "r²SCAN", "program": "dft", "energy_above_hull_meV_per_atom": 2, "magnetic_order": "none"}, "notes_on_the_results": {"notes": ["By Löwdin's projections, Ru's d orbitals hold 7.52 electrons, and dxy + dx²−y² − (dxz + dyz)/2 − dz² is −0.06, with z along the axis of Vzz. These counts move charge from anions to cations, so they compare only between sites with like neighbours, and to about 0.03 electron. A positive imbalance makes Vzz more positive, but uneven p orbitals, which aren't counted, often outweigh it."]}, "run_times": {"this_property": ["r²SCAN single point with electric field gradients (4 atoms, 16,200 k-points): 12 s on 16 vCPUs (Intel Xeon).", "r²SCAN single point with electric field gradients (4 atoms, 6,084 k-points): 18 s on 4 vCPUs (AMD EPYC).", "r²SCAN single point (4 atoms, 3,388 k-points): 16 s on 4 vCPUs (AMD EPYC).", "Together these used 5.5 vCPU-minutes."]}}